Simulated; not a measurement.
{"formula": "Na3CoCr3S8", "space_group": "R-3m", "property": "relaxed structure and formation energy", "method": {"name": "r²SCAN", "program": "dft", "known_error": "On magnetic metals in our tests, it missed measured formation enthalpies by 0.08 eV per atom and volumes by 2% on average. Its competing phases and elements may have used any of our builds. Put on one zero, their energies agreed within 0.13 meV per atom in nine of ten, but about one magnetic run in fifty ended in another state."}, "notes": ["A learned potential took the relaxation's first steps, and DFT finished it. No distortion of lower symmetry was looked for, except any that an order of spins or orbitals brings, so the crystal may be unstable against one.", "The hull is built from a list of measured and predicted phases of these elements, in the same method. Most of those were relaxed by a learned potential and then loosely by DFT, which in a few left the potential's cell as it was.", "In our tests the cohesive energies of 22 transition metals missed by 0.4 eV per atom on average, and a compound carries its elements' errors in proportion.", "The states at the Fermi level are averaged over about 0.1 eV.", "A label such as S1 counts that element's sites, in the structure's order.", "Our list of phases has no other structure of this formula, so none was compared.", "Without a U, r²SCAN can turn an insulating sulfide or selenide with moments into a metal, as r²SCAN did GaV₄S₈ in our tests, though most such metals had no gap in HSE06 either.", "r²SCAN can give a metal moments that are too large, or that the real one lacks, and can choose the wrong order."], "caution": "Some of these results are doubtful; see the notes after them.", "values": {"formation_energy_eV_per_atom": -1.048, "energy_above_hull_meV_per_atom": 59, "cohesive_energy_eV_per_atom": 3.85, "band_gap_eV": 0.0, "states_at_fermi_level_per_eV_per_atom": 0.41, "unenhanced_sommerfeld_coefficient_mJ_per_K2_per_mol_of_atoms": 0.96, "density_g_per_cm3": 3.25, "volume_Å3_per_atom": 18.39, "magnetic_order": "ferromagnetic", "kind_of_order_is_decided_in_this_method": false, "net_moment_μB_per_formula_unit": 8.0, "dimensions_of_bonding": 3, "is_polar": false, "nearest_neighbours_Å": {"Co–S": 2.31, "Cr–S": 2.4, "Na–S": 2.82}, "neighbours": {"Na": "6 S (2 at 2.82 and 4 at 2.83 Å)", "Co": "6 S at 2.31 Å [CoS₆ octahedron]", "Cr": "6 S at 2.40 Å [CrS₆ octahedron, angles 83 to 97°]", "S1": "3 Cr at 2.40 Å and 3 Na at 2.82 Å", "S2": "1 Co at 2.31 Å, 2 Cr at 2.40 Å and 2 Na at 2.83 Å"}, "shortest_distances_of_other_pairs_Å": {"Na–Na": 3.46, "Co–Cr": 3.46, "Cr–Cr": 3.46, "Na–Co": 3.88, "Na–Cr": 3.88}, "lowest_mixture_of_other_formulas": [{"formula": "NaCrS2", "space_group": "R-3m", "share_of_atoms": 0.8, "formation_energy_eV_per_atom": -1.269, "structure_is_from": "the Materials Project"}, {"formula": "CoS2", "space_group": "Pa-3", "share_of_atoms": 0.2, "formation_energy_eV_per_atom": -0.46, "structure_is_from": "the Materials Project"}], "energy_above_that_mixture_meV_per_atom": 59}, "structure": {"cell": {"a": 6.924, "c": 19.934}, "sites": [["Na", "9d", 0.5, 0, 0.5], ["Co", "3a", 0, 0, 0], ["Cr", "9e", 0.5, 0, 0], ["S", "6c", 0, 0, 0.2665], ["S", "18h", 0.1606, 0.8394, 0.0641]], "relaxed_in": "r²SCAN", "before_relaxation": {"source": "a calculated one from the Alexandria database", "space_group": "R-3m", "cell": {"a": 6.969, "c": 19.895}, "sites": [["Na", "9d", 0.5, 0, 0.5], ["Co", "3a", 0, 0, 0], ["Cr", "9e", 0.5, 0, 0], ["S", "6c", 0, 0, 0.2674], ["S", "18h", 0.161, 0.839, 0.063]]}}, "notes_on_the_results": {"notes": ["Through its 6 S, Na shares edges with 4 Na, 2 Co and 4 Cr, and corners with 6 Cr. Through its 6 S, Co shares edges with 6 Na and 6 Cr. Through its 6 S, Cr shares edges with 4 Na, 2 Co and 4 Cr, and corners with 6 Na.", "The formation energy is relative to bcc Na, ferromagnetic fcc Co (lower in r²SCAN than its usual form), antiferromagnetic bcc Cr and orthorhombic S₈.", "The magnetic order is undecided, since the lowest states are too close to rank with confidence.", "Its Fermi level lies about 0.2 eV below a gap of about 1.3 eV, with 1 hole between them for every 15 atoms."]}, "run_times": {"relaxation_and_ground_state": ["The learned potential PET-OMat, first guess at the structure, which DFT may not use (15 atoms): 7 s on 4 vCPUs (Intel Xeon).", "r²SCAN single point, 2 runs (15 atoms): 14 s (50 k-points, spin-polarised) and 15 s (196 k-points, light settings) on 4 vCPUs.", "r²SCAN single point, 24 runs (spin-polarised): from 9 s (15 atoms, 196 k-points, light settings) to 98 s (30 atoms, 200 k-points) on 16 vCPUs, summing to 11 min.", "r²SCAN relaxation, 7 runs (spin-polarised): from 8 s (15 atoms, 162 k-points, 3 steps) to 55 s (30 atoms, 72 k-points, 6 steps) on 16 vCPUs, summing to 3.1 min.", "r²SCAN single point with band energies, 2 runs (15 atoms, 400 k-points, spin-polarised): 27 s (bands at 8 k-points) and 32 s (bands at 94 k-points) on 16 vCPUs (Intel Xeon).", "Together these used 4.0 vCPU-hours."]}}